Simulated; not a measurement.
{"formula": "NaIO2F2", "space_group": "Cmcm", "property": "surface energy and band edges", "of": {"face": "(1 1 0)", "termination": "half a plane of Na, with F at 0.86 Å beneath it as cut"}, "method": {"name": "r²SCAN on a slab, with HSE06 for the band edges that are marked so", "program": "dft", "known_error": "In our tests on ten faces, ionisation energies were on average 0.4 eV off in HSE06 and 0.8 in r²SCAN, and up to 1.1 and 1.7 too low (MgO), and seven faces' affinities 0.3 and 0.4 eV off on average, and up to 0.9 and 1.2; the surface energy is untested."}, "notes": ["The band edges are the crystal's own, and leave out the face's states in the gap.", "The cut leaves half of one plane on each side, and a face that ends in a whole plane can have very different values.", "The cut breaks 10.8 Na–F (2.35 Å) and 5.4 Na–O (2.31 Å) bonds per nm², for the two new faces together.", "The slab is bare and stoichiometric. A learned potential (PET-OMat) chose its cut and starting positions, from which r²SCAN relaxed it, with its middle held. A reconstruction may have been missed.", "The values leave out spin–orbit coupling.", "The remaining notes are on the crystal's structure and ground state.", "The gap of a halide in r²SCAN is typically 25 to 35% too narrow, by our tests."], "structure": {"cell": {"a": 6.965, "b": 7.29, "c": 7.343}, "sites": [["Na", "4a", 0, 0, 0], ["I", "4c", 0, 0.464, 0.25], ["O", "8f", 0, 0.3112, 0.0606], ["F", "8g", 0.2073, 0.9642, 0.25]], "relaxed_in": "r²SCAN", "starting_structure": "a measured one from the Crystallography Open Database", "slab": {"atoms": 48, "thickness_A": 20.1, "surface_cell": {"a": 5.04, "b": 7.34, "gamma": 90.0}}}, "values": {"surface_energy_J_per_m2": 0.4, "ionisation_energy_eV": 7.2, "electron_affinity_eV": 2.23, "ionisation_energy_hse06_eV": 8.0, "electron_affinity_hse06_eV": 1.99, "gap_at_face_eV": 4.84, "filled_surface_states_above_valence_top_eV": 0.14, "tensile_surface_stress_averaged_over_directions_N_per_m": -0.5, "outer_atoms_move_out_from_slab_middle_A": {"Na": -0.84}}, "ground_state": {"method": "r²SCAN", "program": "dft", "energy_above_hull_meV_per_atom": 0, "magnetic_order": "none"}, "notes_on_the_results": {"notes": ["Another cut of this face gives 0.36 J/m²."]}, "run_times": {"this_property": ["The learned potential PET-OMat, first guess at the structure, which DFT may not use (12 atoms): 11 s on 4 vCPUs (AMD EPYC).", "The learned potential PET-OMat, screening and relaxations of candidate slabs, 3 runs (at most 128 atoms): from 2.4 min (1 face) to 9.4 min (12 faces) on 16 vCPUs, summing to 15 min.", "r²SCAN relaxation in a fixed cell, 8 runs (cell with vacuum): from 17 s (36 atoms, 9 k-points, 5 steps) to 69 s (120 atoms, 4 k-points, 6 steps) on 16 vCPUs (AMD EPYC), summing to 4.8 min.", "r²SCAN single point, 7 runs: from 8 s (12 atoms, 63 k-points) to 27 s (36 atoms, 6 k-points, cell with vacuum) on 4 vCPUs (AMD EPYC), summing to 2.0 min.", "r²SCAN single point, 8 runs (cell with vacuum): from 8 s (36 atoms, 12 k-points) to 59 s (120 atoms, 6 k-points) on 16 vCPUs (AMD EPYC), summing to 3.2 min.", "r²SCAN single point with band energies, 4 runs (cell with vacuum): from 27 s (60 atoms, 9 k-points, bands at 16 k-points) to 2.8 min (120 atoms, 6 k-points, bands at 17 k-points) on 16 vCPUs (AMD EPYC), summing to 4.8 min.", "r²SCAN single point with band energies (12 atoms, 32 k-points, bands at 1 k-point): 6 s on 4 vCPUs (AMD EPYC).", "HSE06 single point with band energies (12 atoms, 32 k-points, bands at 3 k-points): 20 s on 16 vCPUs (AMD EPYC).", "HSE06 single point, 4 runs (cell with vacuum): from 31 s (36 atoms, 4 k-points) to 2.1 min (72 atoms, 4 k-points) on 16 vCPUs (AMD EPYC), summing to 4.0 min.", "Together these used 8.8 vCPU-hours.", "These runs were for 4 cuts of its faces together."]}}